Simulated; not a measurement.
{"formula": "K2NdSmS4", "space_group": "P2/m", "property": "relaxed structure and formation energy", "method": {"name": "r²SCAN+rVV10", "program": "our DFT code"}, "notes": ["A learned potential took the relaxation's first steps, and DFT finished it. No distortion of lower symmetry was looked for, except any that an order of spins or orbitals brings, so the crystal may be unstable against one.", "The hull is built from a list of measured and predicted phases of these elements, in the same method. Most of those were relaxed by a learned potential and then loosely by DFT, which in a few left the potential's cell as it was.", "A label such as K1 counts that element's sites, in the structure's order.", "The formation energy is relative to bcc K, double hcp Nd, rhombohedral Sm and orthorhombic S₈.", "Our list of phases has no other structure of this formula, so none was compared.", "Nd and Sm are calculated as trivalent, with their 4f electrons held in the core, so those moments and levels are left out. Their PAW files are pslibrary's, regenerated with an added f projector that was set by agreement with VASP.", "Holding 4f in the core leaves false steps in formation energy from one lanthanide to the next. The energy above the hull mostly cancels these steps. A frozen 4f shell overstates the lanthanides' contraction. In our r²SCAN tests against measured cells, insulators' volumes were typically 2% too large with Pr or Nd and 1 to 2% too small with Dy to Tm, against 0.5% too large with Y, La or Lu. Sm's empty 4f level may really lie below the conduction band, and narrow the gap.", "The gap in r²SCAN+rVV10 is usually too narrow, unless a real 4f level lies inside it."], "structure": {"cell": {"a": 7.172, "b": 4.14, "c": 7.666, "beta": 108.17}, "sites": [["K", "1a", 0, 0, 0], ["K", "1e", 0.5, 0.5, 0], ["Nd", "1f", 0, 0.5, 0.5], ["Sm", "1g", 0.5, 0, 0.5], ["S", "2m", 0.2399, 0, 0.7104], ["S", "2n", 0.2667, 0.5, 0.291]], "relaxed_in": "r²SCAN+rVV10", "before_relaxation": {"source": "a calculated one from the Alexandria database", "space_group": "P2/m", "cell": {"a": 7.224, "b": 4.17, "c": 7.777, "beta": 108.01}, "sites": [["K", "1a", 0, 0, 0], ["K", "1e", 0.5, 0.5, 0], ["Nd", "1f", 0, 0.5, 0.5], ["Sm", "1g", 0.5, 0, 0.5], ["S", "2m", 0.2383, 0, 0.7071], ["S", "2n", 0.2675, 0.5, 0.2941]]}}, "values": {"formation_energy_eV_per_atom": -2.162, "energy_above_hull_meV_per_atom": 1, "band_gap_eV": 2.53, "gap_is_direct": true, "least_direct_gap_eV": 2.53, "density_g_per_cm3": 3.85, "volume_Å3_per_atom": 27.03, "magnetic_order_without_4f_moments": "none", "dimensions_of_bonding": 3, "is_polar": false, "nearest_neighbours_Å": {"Sm–S": 2.82, "Nd–S": 2.85, "K–S": 3.18}, "neighbours": {"K1": "6 S at 3.20 Å [KS₆ octahedron, angles 81 to 99°]", "K2": "6 S at 3.18 Å [KS₆ octahedron, angles 80 to 100°]", "Nd": "6 S at 2.85 Å [NdS₆ octahedron, angles 86 to 94°]", "Sm": "6 S at 2.82 Å [SmS₆ octahedron, angles 86 to 94°]", "S1": "1 Sm at 2.82 Å, 2 Nd at 2.85 Å and 3 K (2 at 3.18 and 1 at 3.20 Å)", "S2": "2 Sm at 2.82 Å, 1 Nd at 2.85 Å and 3 K (1 at 3.18 and 2 at 3.20 Å)"}, "lowest_mixture_of_other_formulas": [{"formula": "KNdS2", "space_group": "R-3m", "share_of_atoms": 0.5, "formation_energy_eV_per_atom": -2.15, "structure_is_from": "the Materials Project"}, {"formula": "KSmS2", "space_group": "R-3m", "share_of_atoms": 0.5, "formation_energy_eV_per_atom": -2.176, "structure_is_from": "the Materials Project"}], "energy_above_that_mixture_meV_per_atom": 1}, "notes_on_the_results": {"notes": ["Through its 6 S, Nd shares edges with 2 Nd and 4 Sm. Through its 6 S, Sm shares edges with 4 Nd and 2 Sm. That count leaves out K.", "No moments survive from a start with parallel spins.", "The band gap is direct, at Γ. The conduction bands are as low at the zone-boundary point k = (0.5, 0.5, −0.5), to within 0.01 eV. Here k is in the reciprocal axes of the conventional cell."], "on_the_method": {"known_error": "On compounds with a large volume per atom in our tests, it missed measured formation enthalpies by 0.06 eV per atom and volumes by 1.7% on average. Its competing phases and elements may have used any of our builds. Put on one zero, their energies agreed within 0.13 meV per atom in nine of ten, but about one magnetic run in fifty ended in another state."}}, "run_times": {"relaxation_and_ground_state": ["The learned potential PET-OMat, first guess at the structure, which DFT may not use (8 atoms): 7 s on 4 vCPUs (AMD EPYC).", "Our DFT code, r²SCAN+rVV10 single point, 2 runs (8 atoms): 9 s (48 k-points, spin-polarised) and 10 s (168 k-points) on 4 vCPUs (AMD EPYC).", "Our DFT code, r²SCAN+rVV10 relaxation (8 atoms, 48 k-points, 5 steps): 12 s on 4 vCPUs (AMD EPYC).", "Our DFT code, r²SCAN+rVV10 single point with band energies (8 atoms, 48 k-points, bands at 111 k-points): 4 s on 16 vCPUs (AMD EPYC).", "Our DFT code, r²SCAN+rVV10 single point with band energies (8 atoms, 48 k-points, bands at 21 k-points): 8 s on 4 vCPUs (AMD EPYC).", "Together these used 4.1 vCPU-minutes."]}}